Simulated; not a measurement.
{"formula": "V6CoAu", "space_group": "Pm-3", "property": "magnetic moments under pressure", "method": {"name": "r²SCAN, from cells of slightly less and more volume with the shape and atoms relaxed, at 0 K", "program": "dft", "known_error": "In our tests of r²SCAN on three strongly magnetic metals, the net moment's fall with pressure was within 12% of the measured one in two of them, but three times too small in YFe₂, and in 29 crystals whose d ln m/d ln V was 1 or more, another meta-GGA found no magnetic order in half, and typically differed by a factor of two in the rest."}, "notes": ["The values leave out spin–orbit coupling.", "The remaining notes are on the crystal's structure and ground state.", "r²SCAN puts the magnetic metals Cr, Fe and Co too low in energy beside many of their compounds, so one that has been made can seem unstable, most of all where that element is among its competing phases.", "r²SCAN can give a metal moments that are too large, or that the real one lacks, and can choose the wrong order."], "caution": "The crystal's structure or ground state is in some doubt; see the notes after the results.", "structure": {"cell": {"a": 4.749}, "sites": [["V", "6f", 0.2406, 0, 0.5], ["Co", "1a", 0, 0, 0], ["Au", "1b", 0.5, 0.5, 0.5]], "relaxed_in": "r²SCAN", "starting_structure": "a calculated one from the Open Quantum Materials Database"}, "values": {"log_moment_slope_with_log_volume": 8.47, "hydrostatic_bulk_modulus_GPa": 177}, "ground_state": {"method": "r²SCAN", "program": "dft", "energy_above_hull_meV_per_atom": 50, "magnetic_order": "ferrimagnetic", "kind_of_order_is_decided_in_this_method": false}, "notes_on_the_results": {"notes": ["With 2% less and more volume (steps of 0.02 in ln V), and the shape and atoms relaxed, in the same magnetic order, the pressure changes by +3.78 and −3.29 GPa, which is a bulk modulus of 177 GPa.", "The integral of the spin density's size, which is 0.61 μB per atom, changes by −16.14% when squeezed and by +17.75% when stretched, so d ln m/d ln V is 8.47. The net moment changes by −0.052 and +0.095 μB per formula unit.", "The remaining notes are on the crystal's structure and ground state.", "The magnetic order is undecided, since the lowest states are too close to rank with confidence.", "In its magnetic order, a distortion shifts atoms by up to 0.02 Å, which is averaged out in the structure that is given."]}, "run_times": {"this_property": ["r²SCAN relaxation in a fixed cell, 5 runs (8 atoms, 864 k-points, spin-polarised): from 36 s (1 step) to 71 s (4 steps) on 16 vCPUs (AMD EPYC), summing to 4.1 min."]}}